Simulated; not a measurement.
{"formula": "Ba2Sb2O7", "space_group": "Imma", "property": "band gap", "method": {"name": "HSE06, without phonons or spin–orbit coupling, but for the values that name the coupling", "program": "dft", "known_error": "In our tests on 31 oxides and halides of Zn, Cd, Ga, In, Ge, Sn or Sb, HSE06's gap was nearly always narrower than the measured one, by 0.55 eV on average."}, "notes": ["HSE06's band edges were sought on its k-mesh, at points where the ground state's bands lie at or near their edges, and where its own levels pointed to a narrower gap. So a place that symmetry doesn't fix is usually taken from those bands, and is only rough.", "The change that spin–orbit coupling makes to the gap is from HSE06 made self-consistent with it.", "Coordinates of k are in the reciprocal axes of the conventional cell."], "structure": {"cell": {"a": 7.689, "b": 10.618, "c": 7.989}, "sites": [["Ba", "4a", 0, 0, 0], ["Ba", "4c", 0.25, 0.25, 0.25], ["Sb", "4b", 0, 0, 0.5], ["Sb", "4d", 0.25, 0.25, 0.75], ["O", "4e", 0, 0.25, 0.8453], ["O", "8h", 0, 0.0881, 0.2927], ["O", "16j", 0.1964, 0.1197, 0.5763]], "relaxed_in": "r²SCAN", "starting_structure": "a calculated one from the Materials Project"}, "values": {"band_gap_eV": 2.86, "gap_type": "indirect", "valence_top_at": "zone-boundary point k = (0.5, 0, 0.5)", "conduction_bottom_at": "Γ", "least_direct_gap_eV": 3.21, "least_direct_gap_at": "near k = (0, 0, 0.09)", "band_gap_with_spin_orbit_eV": 2.86, "least_direct_gap_with_spin_orbit_eV": 3.21}, "ground_state": {"method": "r²SCAN", "program": "dft", "energy_above_hull_meV_per_atom": 19, "band_gap_eV": 1.86, "band_gap_with_spin_orbit_eV": 1.87, "magnetic_order": "none"}, "run_times": {"this_property": ["HSE06 single point with band energies, 2 runs (22 atoms): 21 s (16 k-points, bands at 1 k-point) and 30 s (3×3×3 k-mesh, bands at 6 k-points) on 16 vCPUs (AMD EPYC).", "HSE06+SOC single point with band energies (22 atoms, 16 k-points, bands at 1 k-point): 4.1 min on 32 vCPUs (Intel Xeon).", "Together these used 2.4 vCPU-hours."]}}